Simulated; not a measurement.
{"formula": "C19H17BrO2", "space_group": "P-1", "property": "relaxed structure and formation energy", "method": {"name": "r²SCAN+rVV10", "program": "dft", "known_error": "On molecular and organic crystals with hydrogen in our tests, none with a Hubbard U, it put 14 formation energies 0.1 eV per atom below their measured enthalpies, and made volumes 5% too small, on average. Its competing phases and elements may have used any of our builds. Put on one zero, their energies agreed within 0.13 meV per atom in nine of ten, but about one magnetic run in fifty ended in another state."}, "notes": ["The hull is built from a list of measured and predicted phases of these elements, in the same method. Most of those were relaxed by a learned potential and then loosely by DFT, which in a few left the potential's cell as it was.", "The formation energy leaves out zero-point energy, which matters with so much hydrogen.", "The cohesive energy is relative to free atoms, and not to free molecules.", "An organic compound can lie far above the hull and still keep, since its bonds change only over high barriers.", "The groups are judged by their atoms' distances, and leave out bonds to metals.", "A label such as C1 counts that element's sites, in the structure's order.", "The formation energy is relative to graphite, H₂ molecules, O₂ molecules and solid Br₂.", "Our list of phases has no other structure of this formula, so none was compared.", "In a crystal of molecules, the gap in r²SCAN+rVV10 was typically 35 to 45% narrower than by G₀W₀ in our tests."], "structure": {"cell": {"a": 8.348, "b": 8.914, "c": 10.522, "alpha": 88.07, "beta": 82.18, "gamma": 79.03}, "sites": [["C", "2i", 0.0102, 0.0064, 0.2071], ["C", "2i", 0.0515, 0.1728, 0.6296], ["C", "2i", 0.0831, 0.8544, 0.2672], ["C", "2i", 0.0855, 0.3076, 0.5724], ["C", "2i", 0.0918, 0.9048, 0.6756], ["C", "2i", 0.1357, 0.0882, 0.1313], ["C", "2i", 0.1509, 0.0324, 0.5945], ["C", "2i", 0.2078, 0.5127, 0.9868], ["C", "2i", 0.2214, 0.3001, 0.4779], ["C", "2i", 0.2267, 0.7781, 0.7063], ["C", "2i", 0.2441, 0.6166, 0.199], ["C", "2i", 0.2516, 0.4001, 0.8941], ["C", "2i", 0.2851, 0.4997, 0.0974], ["C", "2i", 0.2841, 0.0241, 0.4992], ["C", "2i", 0.2814, 0.6538, 0.635], ["C", "2i", 0.3185, 0.1595, 0.4412], ["C", "2i", 0.3746, 0.2759, 0.9129], ["C", "2i", 0.4078, 0.3733, 0.1141], ["C", "2i", 0.4541, 0.2609, 0.0216], ["H", "2i", 0.01, 0.4173, 0.6013], ["H", "2i", 0.0079, 0.8566, 0.6237], ["H", "2i", 0.0773, 0.0188, 0.8547], ["H", "2i", 0.0765, 0.1941, 0.0884], ["H", "2i", 0.1134, 0.6111, 0.9732], ["H", "2i", 0.1945, 0.8635, 0.3083], ["H", "2i", 0.2085, 0.0172, 0.0534], ["H", "2i", 0.192, 0.4088, 0.8082], ["H", "2i", 0.2202, 0.1171, 0.1931], ["H", "2i", 0.2531, 0.4038, 0.4331], ["H", "2i", 0.2263, 0.6371, 0.5501], ["H", "2i", 0.2848, 0.7954, 0.7901], ["H", "2i", 0.3623, 0.9148, 0.4731], ["H", "2i", 0.3838, 0.5661, 0.6565], ["H", "2i", 0.4247, 0.1563, 0.3687], ["H", "2i", 0.4666, 0.3653, 0.2003], ["H", "2i", 0.4513, 0.8379, 0.9659], ["O", "2i", 0.1286, 0.7361, 0.1713], ["O", "2i", 0.3072, 0.6062, 0.2971], ["Br", "2i", 0.4335, 0.1215, 0.787]], "relaxed_in": "r²SCAN+rVV10", "before_relaxation": {"source": "a measured one from the Crystallography Open Database", "space_group": "P-1", "cell": {"a": 8.684, "b": 9.003, "c": 10.901, "alpha": 88.52, "beta": 81.15, "gamma": 76.87}, "sites": [["C", "2i", 0.0053, 0.0042, 0.2173], ["C", "2i", 0.0524, 0.172, 0.6268], ["C", "2i", 0.0792, 0.8527, 0.2724], ["C", "2i", 0.0812, 0.3058, 0.5719], ["C", "2i", 0.0991, 0.9067, 0.6697], ["C", "2i", 0.1243, 0.0846, 0.1422], ["C", "2i", 0.1524, 0.0325, 0.592], ["C", "2i", 0.2054, 0.5142, 0.9968], ["C", "2i", 0.2135, 0.2953, 0.4807], ["C", "2i", 0.2333, 0.7814, 0.6986], ["C", "2i", 0.2428, 0.6141, 0.2004], ["C", "2i", 0.2471, 0.4039, 0.9045], ["C", "2i", 0.2821, 0.4992, 0.0987], ["C", "2i", 0.2831, 0.0232, 0.4999], ["C", "2i", 0.2857, 0.6536, 0.6399], ["C", "2i", 0.311, 0.1572, 0.4448], ["C", "2i", 0.3679, 0.2778, 0.9158], ["C", "2i", 0.4035, 0.3716, 0.1073], ["C", "2i", 0.4475, 0.2619, 0.0168], ["H", "2i", 0.0137, 0.3997, 0.5955], ["H", "2i", 0.0303, 0.8628, 0.6247], ["H", "2i", 0.0665, 0.0158, 0.8383], ["H", "2i", 0.0682, 0.1803, 0.1134], ["H", "2i", 0.1242, 0.5999, 0.9897], ["H", "2i", 0.1722, 0.8628, 0.3095], ["H", "2i", 0.181, 0.0219, 0.0724], ["H", "2i", 0.1944, 0.4146, 0.8356], ["H", "2i", 0.1989, 0.1024, 0.1935], ["H", "2i", 0.2361, 0.3836, 0.4435], ["H", "2i", 0.2391, 0.6328, 0.5729], ["H", "2i", 0.2835, 0.7973, 0.765], ["H", "2i", 0.3506, 0.9294, 0.4755], ["H", "2i", 0.3703, 0.5818, 0.6644], ["H", "2i", 0.3978, 0.1528, 0.3823], ["H", "2i", 0.4562, 0.3604, 0.1762], ["H", "2i", 0.4698, 0.8227, 0.9768], ["O", "2i", 0.127, 0.7352, 0.1786], ["O", "2i", 0.3051, 0.6023, 0.2917], ["Br", "2i", 0.4249, 0.1274, 0.7903]]}}, "values": {"formation_energy_eV_per_atom": -0.102, "energy_above_hull_meV_per_atom": 188, "cohesive_energy_eV_per_atom": 5.06, "band_gap_eV": 3.45, "gap_is_direct": false, "least_direct_gap_eV": 3.48, "density_g_per_cm3": 1.56, "volume_Å3_per_atom": 9.76, "magnetic_order": "none", "covalent_groups_of_non_metals_per_formula_unit": {"C19H17BrO2": 1}, "dimensions_of_bonding": 0, "is_polar": false, "nearest_neighbours_Å": {"C–H": 1.08, "C–O": 1.21, "C–C": 1.33, "C–Br": 1.89}, "neighbours": {"C1 and C5": "1 H at 1.10 Å and 3 C at 1.50 to 1.55 Å", "C2, C7 and C13": "3 C at 1.38 to 1.52 Å", "C3": "1 H at 1.09 Å, 1 O at 1.45 Å and 2 C at 1.50 and 1.53 Å", "C4, C8, C9, C12, C14, C16, C18 and C19": "1 H at 1.08 to 1.09 Å and 2 C at 1.38 to 1.40 Å (C–C–C 119 to 121°)", "C6": "3 H at 1.09 Å and 1 C at 1.51 Å", "C10": "1 H at 1.09 Å and 2 C at 1.33 and 1.50 Å (C–C–C 124°)", "C11": "2 O at 1.21 and 1.35 Å and 1 C at 1.48 Å", "C15": "2 H at 1.09 Å (117° apart) and 1 C at 1.33 Å", "C17": "2 C at 1.39 Å (122° apart) and 1 Br at 1.89 Å", "H1, H2, H3, H4, H5, H6, H7, H8, H9, H10, H11, H12, H13, H14, H15, H16 and H17": "1 C at 1.08 to 1.10 Å", "O1": "2 C at 1.35 and 1.45 Å (115° apart)", "O2": "1 C at 1.21 Å", "Br": "1 C at 1.89 Å"}, "lowest_mixture_of_other_formulas": [{"formula": "C", "share_of_atoms": 0.41}, {"formula": "CH4", "space_group": "I-43m", "share_of_atoms": 0.385, "formation_energy_eV_per_atom": -0.258, "structure_is_from": "the Materials Project"}, {"formula": "(H3O)Br·2H2O", "space_group": "Cc", "share_of_atoms": 0.141, "formation_energy_eV_per_atom": -0.978, "structure_is_from": "the Materials Project"}, {"formula": "(H3O)Br", "space_group": "R3m", "share_of_atoms": 0.064, "formation_energy_eV_per_atom": -0.827, "structure_is_from": "the Materials Project"}], "energy_above_that_mixture_meV_per_atom": 188}, "measured": ["Measured at an unlisted temperature: a = 8.684 Å, b = 9.003 Å, c = 10.901 Å, α = 88.52°, β = 81.15° and γ = 76.87° (Li et al., Organic Letters, 2013; COD 1513154). The relaxed volume is 7.1% smaller. In the measured cell, the relaxed fractional coordinates put every atom but H within 0.15 Å of its measured place, and every H within 0.31 Å. A measured place of H is often rough, above all where it was found with X-rays, which hardly see H and put it too near the atom that it is bonded to."], "notes_on_the_results": {"notes": ["DFT reaches this structure both by itself and after a learned potential has taken the relaxation's first steps. No distortion of lower symmetry was looked for, except any that an order of spins or orbitals brings, so the crystal may be unstable against one.", "Its volume ends 7% smaller than in the measured structure from which it began. The calculation leaves out thermal and zero-point expansion.", "The strongest bonds, judged by their lengths, form separate C₁₉H₁₇O₂Br groups, and the shortest contact between those is H–H at 2.25 Å. Between atoms other than H it is C–C at 3.37 Å.", "No moments survive from a start with parallel spins.", "The band gap is indirect, from the zone-boundary point k = (0.5, 0, 0) to the zone-boundary point k = (0, 0.5, 0). The least direct gap lies at a point near k = (0.39, 0.39, −0.28). Here k is in the reciprocal axes of the conventional cell."]}, "run_times": {"relaxation_and_ground_state": ["The learned potential PET-MAD, first guess at the structure, which DFT may not use (78 atoms): 51 s on 4 vCPUs (AMD EPYC).", "r²SCAN+rVV10 single point, 2 runs (78 atoms, spin-polarised): 11 s (18 k-points) and 36 s (12 k-points) on 16 vCPUs.", "r²SCAN+rVV10 relaxation, 4 runs (78 atoms): from 28 s (18 k-points, 2 steps) to 53 s (12 k-points, 13 steps) on 16 vCPUs (Intel Xeon), summing to 2.8 min.", "r²SCAN+rVV10 single point with band energies, 2 runs (78 atoms, 18 k-points): 33 s (bands at 60 k-points) and 68 s (bands at 69 k-points) on 16 vCPUs (Intel Xeon).", "Together these used 87 vCPU-minutes."]}}